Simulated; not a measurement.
{"formula": "Rh2VIn", "space_group": "P4/mmm", "property": "electric field gradients and quadrupole couplings", "method": {"name": "r²SCAN", "program": "dft", "known_error": "In our tests on 74 crystals, none a known magnet or with a U, 83 quadrupole couplings lay typically 10% from the measured ones, but small ones can be far off, and in four salts with nearly degenerate d orbitals Fe's Mössbauer splittings were mostly 1.6 to 3 times too large."}, "notes": ["The gradients are for atoms at rest. Vzz is the tensor's principal value of largest size. A coupling is the size of eQVzz/h, for the isotope's tabulated quadrupole moment Q (Stone, IAEA, INDC(NDS)-0833, 2021).", "Spin–orbit coupling is left out, which can move the gradients at and beside In. In our tests it moved some heavy elements' by next to nothing, and Bi's in Bi₂Se₃ by over half.", "The remaining notes are on the crystal's structure and ground state.", "r²SCAN can give a metal moments that are too large, or that the real one lacks, and can choose the wrong order."], "caution": "Some of these results are doubtful; see the notes after them.", "values": {"sites": {"Rh": {"Vzz_1e21_V_per_m2": 1.99, "asymmetry": 0.88}, "V": {"Vzz_1e21_V_per_m2": 1.64, "asymmetry": 0.76, "isotope": "51V", "quadrupole_coupling_size_MHz": 2.07, "highest_NQR_line_MHz": 0.416}, "In": {"Vzz_1e21_V_per_m2": -6.31, "asymmetry": 0.14, "Vzz_axis": "along c", "isotope": "115In", "quadrupole_coupling_size_MHz": 118, "highest_NQR_line_MHz": 19.6}}}, "structure": {"cell": {"a": 2.909, "c": 7.116}, "sites": [["Rh", "2g", 0, 0, 0.2244], ["V", "1c", 0.5, 0.5, 0], ["In", "1d", 0.5, 0.5, 0.5]], "relaxed_in": "r²SCAN", "starting_structure": "a calculated one from the Alexandria database"}, "ground_state": {"method": "r²SCAN", "program": "dft", "energy_above_hull_meV_per_atom": 20, "magnetic_order": "antiferromagnetic"}, "notes_on_the_results": {"notes": ["By Löwdin's projections, In's p orbital along the axis of Vzz holds 0.88 electrons, and the two across it 0.71 each on average. These counts move charge from anions to cations, so they compare only between sites with like neighbours, and to about 0.03 electron. In our tests an imbalance of under 0.2 electron followed the gradient poorly.", "At Rh and V, a coarser mesh of k-points may change the gradient by up to a quarter, or by 0.04 × 10²¹ V/m² where it is small.", "The gradients are those of the magnetic state, whose order, uneven filling of the orbitals or slight distortion can give a site a gradient or an asymmetry that the structure's symmetry forbids. Where it makes a site's atoms differ, the largest is given. Vzz runs from −1.09 to +1.99 at Rh. An NQR line leaves out the hyperfine field of that order, which would split it.", "Where the asymmetry is near 1, Vzz's sign and axis say little.", "The remaining notes are on the crystal's structure and ground state.", "In its magnetic order, a distortion shifts atoms by up to 0.09 Å, which is averaged out in the structure that is given."]}, "run_times": {"this_property": ["r²SCAN single point with electric field gradients, 2 runs (16 atoms, spin-polarised): 31 s (360 k-points) and 57 s (768 k-points) on 16 vCPUs (AMD EPYC).", "r²SCAN single point (16 atoms, 864 k-points, spin-polarised): 73 s on 16 vCPUs (AMD EPYC).", "Together these used 43 vCPU-minutes."]}}